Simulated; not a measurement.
{"fragment": "SiH3", "formula": "SiH3", "covered_by": "O*, 15 in the cell, or 12.1 a nm²", "face": "tetragonal MoSi₂(112)", "about": "Part of a network of reactions for the thermal atomic layer deposition of MoSi2 on itself. The slab was cut from the crystal at rev-vdW-DF2's lattice (a = 3.215, c = 7.867 Å), and is 8.3 Å thick, with its lowest 57% of atoms held and Si outermost. In rev-vdW-DF2 it had the lowest surface energy of 19 endings of 9 low-index faces that aren't polar, each in its smallest cell, at chemical potentials midway between those of the film's equilibria with its two neighbouring solids. In rev-vdW-DF2's tests of this slab with Cl, CO and an adatom, a finer k-mesh than the energies' moved an energy of adsorption by up to 0.02 eV (1.8%), a wider cell (where the site was the same) by 0.03 eV (2.3%), and more held layers by 0.09 eV (7.4%), where the percentages are of those energies' mean size. Its outer atoms shift off their symmetric places, in patterns that lie within 0.02 eV a cell of one another. The film is taken to be this form of the crystal, though it may grow in another, or be amorphous.", "method": "Plane-wave PAW DFT in our DFT code. rev-vdW-DF2 made the structures and vibrations, from starts that learned potentials proposed, and r²SCAN+rVV10, optB88-vdW and RPBE are single points on those structures. optB88-vdW is close kin to rev-vdW-DF2, so their agreement shows little. RPBE has no dispersion, so it binds large fragments too weakly, to the slab and to each other. A star marks what is adsorbed. Energies are electronic, with no zero-point energy unless they say so. PET-MAD ran with D3 dispersion. The slab is Mo24Si60, with its lowest 48 atoms held, in a cell of 1.24 nm² by 25 Å, with a dipole correction. Its k-mesh is 2×2 shifted for structures and 3×3 for energies, which are extrapolated from a Gaussian smearing of 0.2 eV. Each energy had a search for lower electronic states. rev-vdW-DF2's also tested for a magnet, and the other methods have spin only where it found one. In a bond or a structure the slab's atoms are marked (s) and the layer's (l), and z is from the slab's highest atom under the layer alone. Atoms count as bonded within 1.22 times the sum of their covalent radii plus 0.1 Å, and hollows of different stacking aren't told apart. Wavenumbers are with the slab held still, so by the reduced mass the stretch of a bond to one of its atoms is too low, by up to about half where that atom is much the lighter. The layer is held still too, so the stretch of a heavy atom's bond to one of its light atoms can be several times too low. The layer's copies are spectators, and whatever the equation names is added to them. Every structure has that same count, which stay whole on the slab but are arranged anew, and its energy is taken against the layer alone, as its own search arranged it, which needn't be the lowest way. What is added can squeeze the spectators into the rest of a small cell, which can cost more than on a wide face at this coverage. Only a metal atom that is added, bare or in a complex, may bond to spectators, and not if one of its ligands is their like. Any other bond to one counts as another species, and so as another step. Whether such a layer would form, or last at a process's temperature, isn't tested here.", "the_layer_alone_in_rev-vdW-DF2": {"copies_by_their_bonds": {"O to 2 Si": 9, "O to 1 Mo and 2 Si": 6}, "it_rebuilds_the_face": "It moves atoms of the slab by up to about 1.5 Å."}, "known_errors": ["Against 9 binding energies of H, O and small molecules on Ru, Rh and Ir, derived from measurements, the mean absolute error was 0.33 eV (29% of the mean size) in rev-vdW-DF2, 0.49 (43%) in r²SCAN+rVV10, 0.33 (29%) in optB88-vdW and 0.29 (25%) in RPBE. In rev-vdW-DF2, all of them were too strong. RPBE's error is mostly that of NH₃ and two alkanes, which it binds too weakly or not at all. In rev-vdW-DF2, 7 differences between them of over 0.2 eV (0.61 on average) were 25% off, and 100% had the right sign. So rev-vdW-DF2 missed our pass mark (0.2 eV and 25%, with differences under 50% off and 85% right in sign). Trends between faces are barely tested. No measured case had a halogen, a precursor or a large ligand, or was on Mo or a compound.", "That check is of clean faces. Among spectators only two values were checked, water's binding among O on Ru and CO's barrier to burning among O on Rh (with 0.44 of a layer, against the measured 0.5), and the mean absolute error was 0.18 eV (20% of the mean size) in rev-vdW-DF2, 0.33 (37%) in r²SCAN+rVV10, 0.18 (21%) in optB88-vdW and 0.27 (30%) in RPBE. These are too few for a pass.", "A lower arrangement may exist. A fragment that is no step's reactant has seldom had such a start.", "Of 161 random states and tops on covered faces, a search twice as long from another seed found one lower by over 0.1 eV for 29 (18%), by 1.12 eV at most, and only a higher one for 25. It found one for 1 of the 2 that had none.", "In 14 random cases with no spin in the narrower cells, VASP's r²SCAN+rVV10 gave the saddles' heights over their two ends within 0.008 eV of this program's on average (1.0% of their mean size), and 0.04 eV at worst."], "search": "The learned potential PET-MAD relaxed 68 starts, and then 32 changes to the lowest. Some were set aside, as it bonded to a spectator (19 starts); one of the slab's atoms left its site (4 starts); it broke up (2 starts). Another learned potential relaxed the lowest again. DFT relaxed 4 of the proposed structures.", "reaction": "SiH4(g) → SiH3* + 0.5 H2(g)", "its_energy_eV": {"covered": {"rev-vdW-DF2": -0.2, "r²SCAN+rVV10": -0.38, "optB88-vdW": -0.03, "RPBE": 0.42, "range": "0.80 eV, 311% of their mean size (0.35 eV without RPBE)", "signs": "differ, but only by RPBE's"}, "clean": {"rev-vdW-DF2": -0.78, "r²SCAN+rVV10": -0.85, "optB88-vdW": -0.8, "RPBE": -0.51}}, "rise_from_the_clean_face_eV": {"rev-vdW-DF2": 0.59, "r²SCAN+rVV10": 0.48, "optB88-vdW": 0.77, "RPBE": 0.93, "range": "0.45 eV, 65% of their mean size (0.29 eV without RPBE)", "signs": "agree"}, "in_rev-vdW-DF2": {"bonded": "Si to 1 Mo and 2 Si; H to 1 Si", "bonded_on_the_clean_face": "Si to 1 Si", "bonds_to_the_slab_Å": {"Si1–Si(s)": [2.46, 2.86], "Si1–Mo(s)": [2.67], "H3–Si(s)": [1.85]}, "own_bonds_Å": {"Si1–H2": 1.49, "Si1–H3": 1.59, "Si1–H4": 1.48}, "bader_charge_e": -0.03, "bader_charges_e": {"Si1": 1.85, "H2": -0.59, "H3": -0.69, "H4": -0.6}, "work_function_eV": {"the_layer_alone": 5.82, "with_it": 5.71}, "wavenumbers_cm-1": "153 199 242 391 510 602 864 898 1117 1709 2170 2204", "to_the_nearest_spectators_Å": ["H3–O(l) 2.57", "Si1–O(l) 2.78", "Si1–O(l) 2.87"], "structure_Å": "Si1 0.00 0.00 0.85; H2 -0.98 0.94 1.46; H3 -0.77 -1.35 1.23; H4 1.19 -0.29 1.69; Mo(s) 0.62 -0.20 -1.74; Si(s) 0.45 2.16 -0.98; Si(s) -0.85 -1.85 -0.55; O(l) -0.92 -3.50 -0.17; O(l) 1.60 2.20 0.29; O(l) 2.57 -0.08 -0.43"}, "notes_on_the_results": {"doubts": ["SiH3*, with the layer, moves an atom of the slab by about 1.46 Å, so it doesn't simply lie on the face as that was cut."]}, "run_times": ["a search for a fragment's layers with the learned potential PET-MAD (105 atoms): 2,355 s on 16 vCPUs (AMD EPYC).", "anneals by molecular dynamics, and relaxations with a learned potential, and not DFT (99 atoms): 109 s on one shared H100.", "relaxations with a learned potential, and not DFT, 2 runs (99 to 103 atoms): 1 s each on one shared H100.", "rev-vdW-DF2 relaxation of a slab in our DFT code, 9 runs (99 to 103 atoms): 56 to 238 s each on 16 vCPUs (AMD EPYC, Intel Xeon).", "rev-vdW-DF2 single point on a slab in our DFT code, with a search for lower electronic states, 4 runs (99 to 103 atoms): 24 to 448 s each on 16 vCPUs (AMD EPYC, Intel Xeon).", "a search for a fragment's poses with the learned potential PET-MAD (88 atoms): 119 s on 16 vCPUs (AMD EPYC).", "a search for a fragment's poses among spectators with the learned potential PET-MAD (103 atoms): 658 s on 16 vCPUs (AMD EPYC).", "r²SCAN+rVV10 single point on a slab in our DFT code, with a search for lower electronic states, 2 runs (99 to 103 atoms): 122 to 489 s each on 16 vCPUs (AMD EPYC, Intel Xeon).", "optB88-vdW single point on a slab in our DFT code, with a search for lower electronic states, 2 runs (99 to 103 atoms): 39 to 51 s each on 16 vCPUs (AMD EPYC).", "RPBE single point on a slab in our DFT code, with a search for lower electronic states, 2 runs (99 to 103 atoms): 28 to 30 s each on 16 vCPUs (AMD EPYC).", "rev-vdW-DF2 force constants of an adsorbate by finite differences in our DFT code (103 atoms): 651 s on 16 vCPUs (AMD EPYC)."]}